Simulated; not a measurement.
{"formula": "Sc4Sb3P", "space_group": "Cmmm", "property": "electric field gradients and quadrupole couplings", "method": {"name": "r²SCAN", "program": "dft", "known_error": "In our tests on 74 crystals, 83 quadrupole couplings of various elements lay typically 10% from the measured ones, and within 25% four times in five, though small ones can be far off."}, "notes": ["The gradients are for atoms at rest. Vzz is the tensor's principal value of largest size. A coupling is the size of eQVzz/h, for the isotope's tabulated quadrupole moment Q (Stone, IAEA, INDC(NDS)-0833, 2021). A site's number counts its element's sites in the structure's order.", "Spin–orbit coupling is left out, which can move the gradients at and beside Sb. In our tests it moved some heavy elements' by next to nothing, and Bi's in Bi₂Se₃ by over half."], "caution": "Some of these results are doubtful; see the notes after them.", "values": {"sites": {"Sc1": {"Vzz_1e21_V_per_m2": -0.42, "asymmetry": 0.14, "isotope": "45Sc", "quadrupole_coupling_size_MHz": 2.24, "highest_NQR_line_MHz": 0.478}, "Sc2": {"Vzz_1e21_V_per_m2": 0.42, "asymmetry": 0.16, "isotope": "45Sc", "quadrupole_coupling_size_MHz": 2.23, "highest_NQR_line_MHz": 0.476}, "Sb1": {"Vzz_1e21_V_per_m2": -2.09, "asymmetry": 0.05, "Vzz_axis": "along a", "isotope": "121Sb", "quadrupole_coupling_size_MHz": 27.4, "highest_NQR_line_MHz": 8.21}, "Sb2": {"Vzz_1e21_V_per_m2": -0.71, "asymmetry": 0.53, "Vzz_axis": "at 21° to its shortest bond (to Sc)", "isotope": "121Sb", "quadrupole_coupling_size_MHz": 9.31, "highest_NQR_line_MHz": 2.66}, "P": {"Vzz_1e21_V_per_m2": 0.28, "asymmetry": 0.6}}}, "structure": {"cell": {"a": 8.174, "b": 11.495, "c": 4.038}, "sites": [["Sc", "4g", 0.2307, 0, 0], ["Sc", "4j", 0, 0.2391, 0.5], ["Sb", "2c", 0.5, 0, 0.5], ["Sb", "4e", 0.25, 0.25, 0], ["P", "2d", 0, 0, 0.5]], "relaxed_in": "r²SCAN", "starting_structure": "a calculated one from the Alexandria database"}, "ground_state": {"method": "r²SCAN", "program": "dft", "energy_above_hull_meV_per_atom": 48, "magnetic_order": "none"}, "notes_on_the_results": {"notes": ["At Sb1, a coarser mesh of k-points changes the gradient by 5%.", "At Sb2, a coarser mesh of k-points changes the gradient by 7%.", "By Löwdin's projections, Sb1's p orbital along the axis of Vzz holds 1.37 electrons, and the two across it 1.34 each on average; Sb2's p orbital along the axis of Vzz holds 1.36 electrons, and the two across it 1.35 each on average. These counts move charge from anions to cations, so they compare only between sites with like neighbours, and to about 0.03 electron. In our tests an imbalance of under 0.2 electron followed the gradient poorly.", "At Sc1, Sc2 and P, a coarser mesh of k-points may change the gradient by up to a quarter, or by 0.04 × 10²¹ V/m² where it is small."]}, "run_times": {"this_property": ["r²SCAN single point with electric field gradients, 2 runs (8 atoms): 11 s (960 k-points) and 20 s (2,000 k-points) on 16 vCPUs (AMD EPYC).", "r²SCAN single point (8 atoms, 432 k-points): 31 s on 4 vCPUs (AMD EPYC).", "Together these used 10 vCPU-minutes."]}}